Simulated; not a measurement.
{"formula": "KNa2YSi6O15", "space_group": "Imma", "property": "point defect", "of": {"defect": "Si vacancy", "site": ["Si", "16j", 0.1722, 0.1456, 0.4686]}, "method": {"name": "r²SCAN supercell at one k-point, searched from several starting structures in PBEsol, corrected for its size, and set against HSE06's band edges", "program": "VASP 6.6.1, with our DFT code for the band edges and the permittivity, and pydefect 0.10.1 for the correction"}, "notes": ["Only the nearest neighbours are listed, so longer bonds may be left out.", "The remaining notes are on the crystal's structure and ground state.", "The gap in r²SCAN is typically 20 to 30% too narrow, by our tests."], "caution": "Some of these results are doubtful; see the notes after them.", "values": {"stable_charges": null, "transition_levels": null, "formation_energy_with_fermi_level_at_valence_band_top_eV": null, "formation_energy_with_fermi_level_in_mid_gap_eV": null}, "structure": {"cell": {"a": 8.567, "b": 14.973, "c": 10.611}, "sites": [["K", "4e", 0, 0.25, 0.1803], ["Na", "8g", 0.25, 0.508, 0.25], ["Y", "4a", 0, 0, 0], ["Si", "8h", 0, 0.15, 0.7154], ["Si", "16j", 0.1722, 0.1456, 0.4686], ["O", "4e", 0, 0.25, 0.7749], ["O", "8h", 0, 0.0724, 0.8163], ["O", "8h", 0, 0.1202, 0.408], ["O", "8i", 0.2043, 0.25, 0.429], ["O", "16j", 0.1526, 0.1391, 0.6218], ["O", "16j", 0.1906, 0.0862, 0.0847]], "relaxed_in": "r²SCAN", "starting_structure": "a calculated one from the Materials Project"}, "ground_state": {"method": "r²SCAN", "program": "our DFT code", "energy_above_hull_meV_per_atom": 0, "magnetic_order": "none"}, "notes_on_the_results": {"notes": ["Charges from +2 to −4 were calculated, in a supercell of 100 atoms whose images lie 10.1 Å apart. There, at one mean-value k-point, away from Γ, VASP relaxed 61 defect structures with PBEsol, and then, with r²SCAN, the best at each charge that the defect held. A relaxation stops, often at its first step in the second functional, once it is predicted to gain under 4 meV more in the first or 8 meV in the second, and that gain is counted. One that runs out of steps may have up to 50 meV left. The size correction (after Kumagai and Oba) uses a static permittivity of 5.8 to 7.6 by axis. Of two sites it is on the one that is lowest at a charge of −4, by 0.47 eV in PBEsol. Its other charges were started only there, and on another site its levels may differ.", "The band edges are HSE06's, by our DFT code, 6.7 eV apart. Aligned by the mean electrostatic potential, HSE06's valence-band top lies 0.84 eV below r²SCAN's, and its conduction-band bottom 0.28 eV above r²SCAN's, whose gap is 5.60 eV with the supercell's settings. Unless it is said below, a deep level stays put while those edges move, so its depth changes by that edge's shift.", "The defect's levels aren't settled, since at a charge of +2, 0 and −2 a run didn't finish or didn't settle.", "The study goes on without counting those runs of the defect, so none of the numbers below is settled. As the Fermi level rises through the gap, the defect's charge goes from +2 to +1, then 0, then −1, then −2, then −3, then −4. (+2/+1) lies 1.24 eV above the valence-band top and 5.47 eV below the conduction-band bottom. (+1/0) lies 1.76 eV above the valence-band top and 4.95 eV below the conduction-band bottom. (0/−1) lies 2.94 eV above the valence-band top and 3.77 eV below the conduction-band bottom. (−1/−2) lies 3.62 eV above the valence-band top and 3.09 eV below the conduction-band bottom. (−2/−3) lies 4.42 eV above the valence-band top and 2.29 eV below the conduction-band bottom. (−3/−4) lies 5.52 eV above the valence-band top and 1.19 eV below the conduction-band bottom.", "At a charge of −4, one Na atom nearby moves 1.2 Å towards the site, and then has 3 O at 2.12 to 2.36 Å. At a charge of −3, with one unpaired electron and 89% of the atoms' spin on one O, one K atom nearby moves 1.9 Å, and then has 5 O at 2.50 to 2.99 Å. At a charge of −2, one Na atom nearby moves 1.1 Å towards the site, and then has 4 O at 2.14 to 2.49 Å, and two O have formed a bond of 1.47 Å. At a charge of −1, with one unpaired electron and 61% of the atoms' spin on one O, one O atom nearby moves 1.3 Å, and then has 1 O at 1.38 Å, while one other O atom moves 0.8 Å away from the site. At a charge of 0, one O atom nearby moves 2.0 Å, into the empty site, and then has 2 O at 1.48 Å.", "Formation energy, not settled: 5.70 eV with the Fermi level in mid-gap (3.12 eV at the valence-band top and −4.23 eV at the conduction-band bottom), under the conditions of growth that favour the defect most, with a chemical potential, counted from the element at 0 K, of −7.09 eV for Si, in equilibrium with O₂ gas at 1000 K and 1 bar, solid Na₂SiO₃ from the Materials Project, solid K₃YSi₂O₇ (structure by analogy) and solid NaYSiO₄ from the Materials Project. Under the conditions that favour it least, it costs 7.09 eV more. Where the energy is below zero, the defect would form until it had moved the Fermi level.", "At a charge of −2 the defect can capture a hole from the valence-band top, which frees 3.62 eV. Its luminescence isn't settled, since its levels aren't, so these numbers are only for information. The atoms then move, by 6.1 amu^½ Å in mass-weighted distance, and give 1.34 eV to phonons, so the emission peaks at 2.28 eV. Of that relaxation, 0.41 eV is the correction for the cell's size, mostly for the ions' polarisation beyond it. The motion and its forces are only those within the cell. By the forces that set off that motion, the phonons' mean energy is 56 meV, and so the Huang–Rhys factor is 24. That makes the band 0.64 eV wide at half its height in the cold, and 0.72 eV at 300 K. The two states' parabolas cross 0.97 eV up, which is the classical barrier to capture without light. Any error in HSE06's gap passes into these energies.", "At a charge of +2, 0 and −2 at least one starting structure didn't settle, or rearranged the whole cell, and is left out. At a charge of −2 or above, the vacancy's holes can bond the anions around it in many ways. So further starting structures brought those anions together, or moved one towards the empty site. The most promising new structures, if any, were also relaxed in r²SCAN, and count where it finds them clearly lower. A still lower one isn't ruled out."], "on_the_method": {"known_error": "This sort of defect wasn't checked systematically, but donors' levels deeper than 0.1 eV were 0.4 eV from measured ones on average, and anion vacancies' 0.6 eV; formation energies were 0.5 eV off for Schottky and Frenkel pairs, nearly all in halides, and a like calculation of neutral oxygen vacancies was 0.8 eV off."}}, "run_times": {"this_property": ["Our DFT code, r²SCAN single point (50 atoms, 16 k-points): 23 s on 4 vCPUs (AMD EPYC).", "Our DFT code, HSE06 single point with band energies (50 atoms, 16 k-points, bands at 2 k-points): 3.1 min on 32 vCPUs (AMD EPYC).", "Our DFT code, r²SCAN single point with band energies (50 atoms, 36 k-points, bands at 4 k-points): 26 s on 16 vCPUs (AMD EPYC).", "Our DFT code, r²SCAN DFPT Γ-point phonons, permittivity and Born charges with their ground state (50 atoms, 16 k-points, further k-points of its own for the field's response): 2.2 min on 16 vCPUs (AMD EPYC).", "pydefect, finite-size charge corrections, 53 runs: 2 to 4 s each on 4 vCPUs, summing to 2.5 min.", "Its runs, timed or not, include those on the perfect crystal, and any on an element, but not those behind its hull of competing phases."]}}